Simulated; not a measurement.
{"formula": "Na3AsS3", "space_group": "P2_13", "property": "point defect", "of": {"defect": "interstitial S"}, "method": {"name": "HSE06 supercell at one k-point, with the atoms held where r²SCAN left them after a search in PBEsol, and corrected for its size", "program": "VASP 6.6.1, with our DFT code for the band gap and the permittivities, and pydefect 0.10.1 for the correction"}, "notes": ["Only its likeliest places were calculated, so a lower one may have been missed. Only the nearest neighbours are listed, so longer bonds may be left out.", "The remaining notes are on the crystal's structure and ground state.", "The gap in r²SCAN is typically 20 to 30% too narrow, by our tests."], "caution": "Some of these results are doubtful; see the notes after them.", "values": {"host_band_gap_eV": 3.43, "stable_charges": null, "transition_levels": [{"charges": "+2/0", "above_valence_band_eV": null, "below_conduction_band_eV": null}, {"charges": "0/-2", "above_valence_band_eV": null, "below_conduction_band_eV": null}]}, "structure": {"cell": {"a": 8.533}, "sites": [["Na", "4a", 0.0814, 0.0814, 0.0814], ["Na", "4a", 0.3115, 0.3115, 0.3115], ["Na", "4a", 0.8183, 0.8183, 0.8183], ["As", "4a", 0.5278, 0.5278, 0.5278], ["S", "12b", 0.0016, 0.2245, 0.3948]], "relaxed_in": "r²SCAN", "starting_structure": "a measured one from the Crystallography Open Database"}, "ground_state": {"method": "r²SCAN", "program": "our DFT code", "energy_above_hull_meV_per_atom": 0, "magnetic_order": "none"}, "notes_on_the_results": {"notes": ["Charges from +2 to −2 were calculated, in a supercell of 56 atoms whose images lie 12.1 Å apart. There, at one mean-value k-point, away from Γ, VASP relaxed 16 defect structures with PBEsol, and then, with r²SCAN, the best at each charge that the defect held. A relaxation stops, often at its first step in the second functional, once it is predicted to gain under 4 meV more in the first or 8 meV in the second, and that gain is counted. One that runs out of steps may have up to 50 meV left. The size correction (after Kumagai and Oba) uses a static permittivity of 9.9.", "VASP then ran HSE06 on four of the defect's structures and on the perfect cell, with the atoms held. Those are the states that were stable in r²SCAN or might become so, and the hybrid hasn't tested any other charge. The valence-band top is the perfect cell's highest level, moved by r²SCAN's step from its k-point to the true top, and the gap of 3.4 eV is HSE06's by our DFT code.", "As the Fermi level rises through the gap, the defect's charge seems to go from +2 to 0, then −2. (+2/0) isn't settled, and came out 0.46 eV above the valence-band top and 2.97 eV below the conduction-band bottom. It takes more than one electron at once, but there the charge +1 lies 0.09 eV higher, so near that a negative U isn't shown. (0/−2) isn't settled: at a charge of −1, the search for a trapped hole found only one that has at most a quarter of its orbital on any one atom, and whose depth this method can't give. Such a carrier can still be a small polaron that one atom shares with its neighbours. By r²SCAN or r²SCAN+rVV10, with the self-interaction taken out, most that we examined had over two thirds of their orbital on seven atoms. Whatever that state's energy, the charges 0 and −2 cross 2.75 eV above the valence-band top and 0.68 eV below the conduction-band bottom. The charge of 0 may not be stable at all, since the state at a charge of −1 may lie lower.", "Counting from the valence-band top, the study from r²SCAN's energies, in the same gap, has (+2/+1) at 0.35 eV; (+1/0) at 0.52 eV; (0/−2) unsettled at 2.67 eV.", "At a charge of −2, it has 1 As at 2.10 Å and 3 Na at 2.78 to 2.83 Å, and one As atom has moved 1.0 Å away from it. At a charge of 0, it has 1 S at 2.03 Å, and one S atom has moved 1.0 Å away from it. At a charge of +2, it has 1 S at 2.03 Å and 1 As at 2.43 Å.", "HSE06 often makes so wide a gap too narrow, by a few tenths of an eV or, in the widest, by over 2 eV, so levels may lie further from one edge or both than is given, and one just inside the true gap may be missed.", "The remaining notes are on the crystal's structure and ground state.", "Learned potentials relaxed some other structures of this formula and put them higher, and DFT didn't calculate them, so one may still be lower."], "on_the_method": {"known_error": "This sort of defect wasn't checked systematically, but donors' levels deeper than 0.1 eV were 0.3 eV from measured ones on average, and anion vacancies' 0.5 eV."}}, "run_times": {"this_property": ["Our DFT code, r²SCAN single point (28 atoms, 3×3×3 k-mesh): 9 s on 4 vCPUs (Intel Xeon 6975P-C).", "Our DFT code, HSE06 single point with band energies (28 atoms, 3×3×3 k-mesh, bands at 2 k-points): 3.1 min on 16 vCPUs (Intel Xeon).", "Our DFT code, r²SCAN single point with band energies (28 atoms, 32 k-points, bands at 4 k-points): 14 s on 4 vCPUs (AMD EPYC).", "Our DFT code, r²SCAN DFPT Γ-point phonons, permittivity and Born charges with their ground state (28 atoms, 32 k-points, further k-points of its own for the field's response): 88 s on 16 vCPUs (AMD EPYC).", "pydefect, finite-size charge corrections, 23 runs: 2 to 5 s each on 4 vCPUs, summing to 77 s.", "Its runs, timed or not, include those on the perfect crystal, and the semilocal search for the defect's structures."]}}